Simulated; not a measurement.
{"formula": "HgTe", "space_group": "P3_221", "property": "Seebeck coefficient against doping and temperature", "of": {"carriers": "holes"}, "method": {"name": "Boltzmann equation at a constant relaxation time, on r²SCAN's bands with spin–orbit coupling and without rVV10", "program": "The DFT code and BoltzTraP2 26.3.1", "known_error": "In our tests on 18 doped crystals with gaps under 1 eV in r²SCAN, it missed 76 measured coefficients by 24 μV/K in the median, and nine in ten by under 100. Our checks add no k-points between the lines that a note describes, so a value can occasionally be off by several times what they show, above all where many bands cross near an edge, as in a supercell."}, "notes": ["The undoped values hang on the gap, and the coefficient above all on the assumption that electrons and holes have the same relaxation time. At 300 K they hold only for a perfect crystal, since a real one's defects can outnumber so few carriers.", "Each mass is that of one parabolic band with as many holes and the same conductivity or Seebeck coefficient. Those are of the holes alone, and count the undoped crystal's own among them.", "The values without an axis are for grains of all orientations side by side.", "While one sign of carrier conducts, the coefficient depends on how the relaxation time changes with energy, and not on its length. The second set of values has scattering in proportion to the density of states, which in doped crystals missed measurements by more, nearly always falling short, and sometimes had the wrong sign.", "The highest power factor is sought among the dopings of 10¹⁷ to 10²¹ per cm³ that give the coefficient the carriers' own sign, and leave the Fermi level within 0.5 eV of the gap.", "Doping only moves the Fermi level in the static crystal's bands, which is crude at 10²¹ per cm³. Phonon drag and polarons are left out, and whether the crystal can be so doped or so heated isn't calculated.", "The remaining notes are on the crystal's structure and ground state.", "Without spin–orbit coupling, a narrow gap in r²SCAN+rVV10 of a compound of Sb, Te, Hg or Tl can be too wide as well as too narrow."], "caution": "Some of these results are doubtful; see the notes after them.", "values": {"net_doping_per_cm3": [1e+18, 1e+19, 1e+20, 1e+21], "seebeck_coefficient_microvolt_per_K": {"300 K": [550, 352, 161, 47], "600 K": [557, 433, 239, 88], "900 K": [-201, 347, 290, 123]}, "seebeck_coefficient_with_scattering_by_density_of_states_microvolt_per_K": {"300 K": [518, 322, 138, 21], "600 K": [405, 389, 195, 47], "900 K": [-294, 201, 234, 73]}, "seebeck_coefficient_by_axis_microvolt_per_K": {"a": {"300 K": [544, 346, 156, 46], "600 K": [583, 430, 237, 87], "900 K": [-51, 398, 290, 122]}, "c": {"300 K": [579, 380, 180, 51], "600 K": [471, 444, 248, 92], "900 K": [-394, 205, 294, 125]}}, "conductivity_over_relaxation_time_1e18_per_ohm_m_s": {"300 K": [0.024, 0.24, 2.5, 26], "600 K": [0.027, 0.25, 2.5, 25], "900 K": [0.2, 0.3, 2.5, 25]}, "conductivity_over_relaxation_time_by_axis_1e18_per_ohm_m_s": {"a": {"300 K": [0.029, 0.29, 2.9, 30], "600 K": [0.031, 0.3, 3.0, 29], "900 K": [0.17, 0.33, 2.9, 28]}, "c": {"300 K": [0.013, 0.13, 1.5, 18], "600 K": [0.018, 0.16, 1.7, 18], "900 K": [0.26, 0.23, 1.7, 17]}}, "undoped_seebeck_coefficient_microvolt_per_K": {"300 K": -711, "600 K": -414, "900 K": -296}, "undoped_seebeck_coefficient_with_scattering_by_density_of_states_microvolt_per_K": {"300 K": -1049, "600 K": -514, "900 K": -337}, "undoped_seebeck_coefficient_by_axis_microvolt_per_K": {"a": {"300 K": -459, "600 K": -252, "900 K": -166}, "c": {"300 K": -1037, "600 K": -600, "900 K": -443}}, "undoped_conductivity_over_relaxation_time_1e18_per_ohm_m_s": {"300 K": 7.3e-06, "600 K": 0.014, "900 K": 0.22}, "undoped_conductivity_over_relaxation_time_by_axis_1e18_per_ohm_m_s": {"a": {"300 K": 6.2e-06, "600 K": 0.011, "900 K": 0.18}, "c": {"300 K": 9.6e-06, "600 K": 0.019, "900 K": 0.31}}, "undoped_carriers_of_each_sign_per_cm3": {"300 K": 64000000000000.0, "600 K": 1.2e+17, "900 K": 2.1e+18}, "fermi_level_below_the_valence_band_top_eV": {"300 K": [-0.1, -0.04, 0.04, 0.25], "600 K": [-0.25, -0.13, 0.0, 0.23], "900 K": [-0.35, -0.24, -0.06, 0.22]}, "conductivity_mass_in_electron_masses": {"300 K": [1.2, 1.2, 1.1, 1.1], "600 K": [1.1, 1.1, 1.1, 1.1], "900 K": [1.1, 1.1, 1.1, 1.1]}, "seebeck_mass_in_electron_masses": {"300 K": [1.6, 1.5, 1.5, 1.6], "600 K": [1.5, 1.5, 1.4, 1.5], "900 K": [1.5, 1.5, 1.5, 1.5]}, "highest_power_factor_over_relaxation_time_1e10_W_per_m_K2_s": {"300 K": 6.5, "600 K": 20, "900 K": 37}, "doping_at_that_power_factor_per_cm3": {"300 K": 1e+20, "600 K": 7e+20, "900 K": 1e+21}, "seebeck_coefficient_at_that_power_factor_microvolt_per_K": {"300 K": 144, "600 K": 104, "900 K": 125}, "gap_of_these_bands_eV": 0.65}, "structure": {"cell": {"a": 4.558, "c": 10.284}, "sites": [["Hg", "3a", 0.3374, 0, "2/3"], ["Te", "3b", 0.4695, 0, "1/6"]], "relaxed_in": "r²SCAN+rVV10", "starting_structure": "a calculated one from the Materials Project"}, "ground_state": {"method": "r²SCAN+rVV10", "program": "dft", "energy_above_hull_meV_per_atom": 9, "magnetic_order": "none"}, "notes_on_the_results": {"notes": ["The undoped crystal's own electrons and holes change the coefficient by 10 μV/K or more up to 10¹⁸ per cm³ at 600 K and up to 10¹⁹ at 900 K, and the second set's often at heavier doping and lower temperature too. Those values, of which some even have their sign reversed, hang on the gap, and on giving electrons and holes the same relaxation time. r²SCAN usually makes a gap too narrow. HSE06 gives these bands a gap of 0.89 eV.", "The bands have a gap of 0.65 eV, against a gap of 0.70 eV without spin–orbit coupling.", "Within 0.3 eV of their top, the valence bands have maxima at A (one valley). Valleys with a barrier of under 15 meV between them count as one. Where two bands cross, the interpolation can make the crossing look like a valley.", "The sums count the calculated bands' states within 1.2 eV of the band edges, with BoltzTraP2's limit on the Fermi function's argument (fd._FD_XMAX) set to 60. For the second set, our script finds the mean squared velocity at each energy in bins of 0.005 meV, on up to eight randomly shifted k-meshes.", "BoltzTraP2 interpolated the bands from 920 k-points that symmetry leaves distinct, and misses further points near the edges by about 1 meV. The crystal's lattice planes lie up to 10.3 Å apart, so each k-point near a band edge was put on a line of 12 across the zone, at right angles to those planes. As a check, the sums were repeated with lines of half as many, and with a Fourier series that is smoother from one line to the next, each time with other random shifts. That changes the given tables of Seebeck coefficients and conductivities by 2% or less, with a coefficient's size taken as at least 86 μV/K and at most 500.", "The remaining notes are on the crystal's structure and ground state.", "The crystal lies 9 meV per atom above another structure of this formula, a measured one (COD 1537778) in space group F-43m."]}, "run_times": {"this_property": ["r²SCAN single point, 2 runs (6 atoms): 9 s (75 k-points) and 18 s (243 k-points) on 4 vCPUs (Intel Xeon Platinum 8488C).", "r²SCAN single point with band energies, 2 runs (6 atoms, 144 k-points): 12 s (bands at 18 k-points) and 29 s (bands at 113 k-points) on 4 vCPUs.", "r²SCAN+SOC single point with band energies, 3 runs (6 atoms, 144 k-points): from 16 s (bands at 31 k-points) to 40 s (bands at 146 k-points) on 16 vCPUs, summing to 96 s.", "r²SCAN+SOC single point with band energies, 4 runs (6 atoms, 144 k-points): from 21 s (bands at 5 k-points) to 6.2 min (bands at 212 k-points) on 4 vCPUs, summing to 15 min.", "BoltzTraP2, band interpolation and Boltzmann transport, 3 runs (6 atoms, 14 bands): from 29 s to 45 s (both of those: 920 irreducible k-points) on 4 vCPUs (AMD EPYC), summing to 1.9 min.", "BoltzTraP2, band interpolation and search for valleys (6 atoms, 14 bands, 291 irreducible k-points): 12 s on 4 vCPUs (AMD EPYC).", "Together these used 1.7 vCPU-hours."]}}